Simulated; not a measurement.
{"property": "hyperfine couplings of a paramagnetic defect, as ESR and ENDOR would see them", "host": "wurtzite GaN", "formula": "GaN", "defect": "Mn on a site of Ga next to Zn on a site of Ga", "symbol": "Mn_Ga–Zn_Ga", "charge": 0, "spin_S": "3/2", "method": "Every coupling is calculated by DFT, and not measured, in the plane-wave PAW program VASP 6.6.1 (a patched build), with the tensors as in Szász, Hornos, Marsman and Gali (Phys. Rev. B 88, 075202). Each is under its method's name: the screened hybrid HSE06; DD-PBE0, an unscreened hybrid with a share of 1/ε∞ = 0.184 of exact exchange (with ε∞ from r²SCAN in our DFT code); the meta-GGA r²SCAN; or the GGA PBEsol. With less exact exchange a trapped carrier tends to spread further. The cell has 156 sites, on r²SCAN's lattice from our DFT code, with the Γ point alone, a cutoff of 405 eV and the PAW files Ga_d_GW, Mn_pv, N and Zn_GW. The starting structure and the spin came from an earlier search over sites, shapes and spins, in r²SCAN and HSE06 in our DFT code. HSE06 relaxed it at that spin, aiming at forces under 0.05 eV/Å. Each method was then made self-consistent at that one structure and spin, from HSE06's orbitals. To show the one k-point's error, which is probably smaller in the hybrids, PBEsol was also run on a 2×2×2 Monkhorst–Pack mesh. The contact term includes VASP's perturbative term for the core's polarisation at Mn and N, which VASP finds with a GGA's potential in every method. It leaves out the frozen core's polarisation at Ga and Zn. No zero-field splitting is given, since this method can't give one for spins on heavier atoms or on separate anions. The calculation is scalar-relativistic, with no spin–orbit coupling, and so has no g shift and no orbital term. It has no vibrations either. Nuclear spins, moments and abundances are from EasySpin's table, after Stone (IAEA INDC(NDS)-0658 and 0650). For Zn the quadrupole moment is from Stone's later table (INDC(NDS)-0833).", "lab_check": "For transition-metal guests' own nuclei, the method missed its check against 28 measured couplings: HSE06's median error in a coupling's size was 39%, with 8 within 30%. DD-PBE0's was 39%, r²SCAN's 51% and PBEsol's 48%. Even the 16 d³ and d⁵ ions of V to Fe, which have little orbital moment, were all too small in size in HSE06, by 30 to 57%. The 5 d⁷ and d⁸ ions of Co, Ni and Cu, whose orbital term is left out, were all too large, by 15 to 216%. For nuclei other than transition-metal guests' own, the method passed its check against 73 measured couplings of 45 centres: HSE06's median error in a coupling's size was 7%, with 65 within 30%. DD-PBE0's was 7%, r²SCAN's 10% and PBEsol's 19%. HSE06's median error in 16 measured quadrupole couplings' sizes was 8%, and 58 of 71 centres had the point group of their source's model. Signs weren't checked, and many of the measured values were read from abstracts or from others' tables. Another 8 measured centres have no finished calculation.", "known_error": "In tests in HSE06 on a few centres, the largest coupling of the atom with the most spin changed by up to 7% in a cell twice as large (5 centres, in SiC, AlN, Si₃N₄ and HfO₂), by up to 3% with a higher cutoff and finer grids (9 centres), and by under 1% when relaxed further (10). In the first two of those tests, weaker couplings changed by up to 11% and 6%. All of those were at the Γ point. For five more centres in smaller cells of InGaZnO₄, In₂O₃ and ZnO, three of them at a mean-value point, the higher cutoff and finer grids changed none by over 4%. In narrower gaps the spin reaches further, and the errors are larger: for Se⁺ in Si, in PBEsol, 512 sites on a mesh changed the nearest Si's coupling by about 20%, and a weaker one by over a factor of two. Each PAW file was tested on a few small radicals or free ions, against all-electron X2C in PySCF in the same functional, with the coupling's operator by our own code. Each isotope below has VASP's error in a for the worst test with s-like spin, and for the worst with pure p or d spin, whose a comes from polarisation alone, where there was such a test. Those errors are percentages of the all-electron HSE06 value, and a positive one lies on the side away from zero. With p or d spin, much of r²SCAN's and PBEsol's difference from HSE06 in a is this error in the core's treatment, so b and the atoms' spins compare the functionals more fairly. The field gradients weren't tested in that way. Quadrupole couplings of B, Zn, Ga, Ge and In may be somewhat off. Searching 61 defects again, with three times the random moves, found a lower state at 7 of their 183 stable charges (4%).", "definitions": "Couplings are for H = S·A·I, with the state's whole spin S, and include the sign of the isotope's magnetic moment. The isotropic part a is the contact term. The axial part b is half of the dipolar principal value of largest size, so an axial tensor has a + 2b along its axis and a − b across it. At g = 2, 28.0 MHz splits a line by 1 mT. Vzz is the electric field gradient's principal value of largest size, and η is |Vxx − Vyy|/|Vzz|. In the methods other than HSE06, b and Vzz are from the principal values whose axes lie nearest to HSE06's. An atom's spin is the net spin, in electrons, of all the space that is nearer to it than to any other atom, so a vacancy's is shared among its neighbours. The parts by angular momentum are those within its PAW sphere, which misses much of a diffuse orbital and can take in some of a neighbour's. Places are in Å from the defect's middle. They and the axes are in the Cartesian frame of the primitive cell below. A small v is a vacancy.", "notes": ["Spin lies in the d shell of Mn. Except in high-spin d⁵ and octahedral d³, the missing orbital term can change its couplings by up to a factor of three, or even their sign."], "structure_in_HSE06": {"in_words": "One Zn lies on a 4-fold site of Ga, with 4 N at 2.00 to 2.13 Å. One Mn lies on a 4-fold site of Ga, with 4 N at 1.81 to 1.94 Å. Those two atoms are 3.20 Å apart.", "atoms_as_element_x_y_z_spin": ["Zn -0.81 -0.47 1.30 0.00", "Mn 0.81 0.47 -1.30 3.10", "N 0.90 0.53 0.51 -0.12", "N -0.72 -0.42 -1.91 -0.10", "N 2.38 -0.49 -1.91 0.03", "N 0.77 2.31 -1.91 0.03", "N -2.43 0.51 0.63 0.00", "N -0.77 -2.36 0.64 0.00", "N -0.77 -0.45 3.31 -0.01"]}, "spin_on_all_atoms_by_element": {"HSE06": {"Ga": 0.1, "Mn": 3.1, "N": -0.2, "Zn": 0.0}, "DD-PBE0": {"Ga": 0.1, "Mn": 2.99, "N": -0.1, "Zn": 0.0}, "r²SCAN": {"Ga": 0.12, "Mn": 2.91, "N": -0.03, "Zn": 0.0}, "PBEsol": {"Ga": 0.14, "Mn": 2.7, "N": 0.16, "Zn": 0.0}, "PBEsol on the mesh": {"Ga": 0.14, "Mn": 2.69, "N": 0.16, "Zn": 0.0}}, "isotopes": {"⁵⁵Mn": {"I": "5/2", "γ/2π_MHz/T": 10.529, "Q_barn": 0.33, "natural_abundance_percent": 100.0, "tests_on_radicals": {"with pure d spin": {"all_electron_a_in_HSE06_MHz": -291, "VASP's_error_percent": {"HSE06": -9, "r²SCAN": 13, "PBEsol": 0}}}}, "⁶⁷Zn": {"I": "5/2", "γ/2π_MHz/T": 2.669, "Q_barn": 0.122, "natural_abundance_percent": 4.1, "tests_on_radicals": {"with s-like spin": {"all_electron_a_in_HSE06_MHz": 577, "VASP's_error_percent": {"HSE06": -2, "r²SCAN": -1, "PBEsol": 0}}, "VASP's_error_in_b_in_HSE06_percent": 3}}, "⁶⁹Ga": {"I": "3/2", "γ/2π_MHz/T": 10.248, "Q_barn": 0.171, "natural_abundance_percent": 60.108, "tests_on_radicals": {"with s-like spin": {"all_electron_a_in_HSE06_MHz": 1783, "VASP's_error_percent": {"HSE06": -1, "r²SCAN": -3, "PBEsol": 0}}, "with pure p spin": {"all_electron_a_in_HSE06_MHz": -310, "VASP's_error_percent": {"HSE06": 22, "r²SCAN": 31, "PBEsol": 5}}, "VASP's_error_in_b_in_HSE06_percent": -2}}, "¹⁴N": {"I": "1", "γ/2π_MHz/T": 3.078, "Q_barn": 0.02044, "natural_abundance_percent": 99.632, "tests_on_radicals": {"with s-like spin": {"all_electron_a_in_HSE06_MHz": 127, "VASP's_error_percent": {"HSE06": 2, "r²SCAN": 13, "PBEsol": 5}}, "with pure p spin": {"all_electron_a_in_HSE06_MHz": 26.2, "VASP's_error_percent": {"HSE06": 6, "r²SCAN": 67, "PBEsol": 22}}, "VASP's_error_in_b_in_HSE06_percent": 3}}}, "about_the_shells": "No symmetry was imposed on the runs. The approximate point group has those of the crystal's operations that keep the nearby atoms within 0.07 Å (0.2 Å in a flexible network, if its bonds match), and the main spins and their couplings within 15%, in HSE06 or on a mesh if one was run. Spins and tensors are averaged over it, since the supercell and its k-point often have less symmetry than the defect. Where they split like nuclei by more than that, the group found is too low. A shell is the nuclei of one element that lie about as far from the defect's middle and whose principal values match within about 5% of the largest, by symmetry or by chance. Its values are their mean, and its place, neighbours and axis are those of one of them. Only the defect's own atoms, those with the most spin and the most strongly coupled are given, and none that lies nearly as close to the defect's image in the next cell. The values are for one frozen structure, whose spin can be gathered on fewer atoms than ESR finds. A real centre that hops or tunnels between like distortions shows their average, and one on another of the host's sites may differ.", "approximate_point_group": "Cs", "shells": [{"nucleus": "⁵⁵Mn", "count": 1, "role": "the defect's own and the one with the most spin in HSE06", "place_Å": "0.81 0.47 -1.30", "neighbours": "4 N at 1.81 to 1.94 Å", "spin_on_each_atom": {"HSE06": 3.104, "DD-PBE0": 2.99, "r²SCAN": 2.909, "PBEsol": 2.7, "PBEsol on the mesh": 2.692}, "spin_in_its_sphere_in_HSE06": {"s": 0.021, "p": 0.022, "d": 3.006}, "isotropic_a_MHz": {"HSE06": -91.4, "DD-PBE0": -91.5, "r²SCAN": -68.2, "PBEsol": -85.0, "PBEsol on the mesh": -84.5}, "core's_part_of_a_in_HSE06_MHz": -255, "axial_b_MHz": {"HSE06": -40.8, "DD-PBE0": -41.2, "r²SCAN": -38.5, "PBEsol": -40.6, "PBEsol on the mesh": -40.7}, "principal_values_in_HSE06_MHz": [-173, -67.8, -33.4], "axis_of_b_in_HSE06": "0.48 0.28 0.83", "quadrupole_coupling_eQVzz/h_MHz": {"HSE06": 73.6, "DD-PBE0": 72.1, "r²SCAN": 65.8, "PBEsol": 66.2, "PBEsol on the mesh": 66.5}, "η_in_HSE06": 0.78}, {"nucleus": "⁶⁷Zn", "count": 1, "role": "the defect's own", "place_Å": "-0.81 -0.47 1.30", "from_the_nearest_atom_with_the_most_spin_Å": 3.2, "neighbours": "4 N at 2.00 to 2.13 Å", "spin_on_each_atom": {"HSE06": 0.002, "DD-PBE0": 0.003, "r²SCAN": 0.002, "PBEsol": 0.004, "PBEsol on the mesh": 0.004}, "spin_in_its_sphere_in_HSE06": {"s": 0.003, "p": 0.001, "d": -0.003}, "isotropic_a_MHz": {"HSE06": 3.83, "DD-PBE0": 3.47, "r²SCAN": 3.73, "PBEsol": 2.71, "PBEsol on the mesh": 2.8}, "axial_b_MHz": {"HSE06": -0.07, "DD-PBE0": -0.06, "r²SCAN": -0.05, "PBEsol": -0.08, "PBEsol on the mesh": -0.08}, "principal_values_in_HSE06_MHz": [3.93, 3.88, 3.68], "axis_of_b_in_HSE06": "0.74 0.43 0.53", "quadrupole_coupling_eQVzz/h_MHz": {"HSE06": 17.9, "DD-PBE0": 18.1, "r²SCAN": 18.0, "PBEsol": 18.7, "PBEsol on the mesh": 18.6}, "η_in_HSE06": 0.17}, {"nucleus": "⁶⁹Ga", "count": 2, "place_Å": "2.43 -0.47 1.27", "from_the_nearest_atom_with_the_most_spin_Å": 3.17, "neighbours": "4 N at 1.93 to 1.97 Å", "spin_on_each_atom": {"HSE06": 0.011, "DD-PBE0": 0.012, "r²SCAN": 0.014, "PBEsol": 0.015, "PBEsol on the mesh": 0.015}, "spin_in_its_sphere_in_HSE06": {"s": 0.005, "p": 0.009, "d": -0.001}, "isotropic_a_MHz": {"HSE06": 31.0, "DD-PBE0": 31.1, "r²SCAN": 36.5, "PBEsol": 36.6, "PBEsol on the mesh": 37.7}, "axial_b_MHz": {"HSE06": 1.77, "DD-PBE0": 1.94, "r²SCAN": 2.1, "PBEsol": 2.45, "PBEsol on the mesh": 2.41}, "principal_values_in_HSE06_MHz": [34.6, 29.3, 29.2], "axis_of_b_in_HSE06": "0.76 -0.41 0.50", "quadrupole_coupling_eQVzz/h_MHz": {"HSE06": 11.4, "DD-PBE0": 11.3, "r²SCAN": 10.6, "PBEsol": 10.8, "PBEsol on the mesh": 10.9}, "η_in_HSE06": 0.67}, {"nucleus": "⁶⁹Ga", "count": 2, "place_Å": "-0.76 -2.32 -1.27", "from_the_nearest_atom_with_the_most_spin_Å": 3.2, "neighbours": "4 N at 1.91 to 2.00 Å", "spin_on_each_atom": {"HSE06": 0.01, "DD-PBE0": 0.01, "r²SCAN": 0.012, "PBEsol": 0.013, "PBEsol on the mesh": 0.013}, "spin_in_its_sphere_in_HSE06": {"s": 0.004, "p": 0.007}, "isotropic_a_MHz": {"HSE06": 25.2, "DD-PBE0": 25.1, "r²SCAN": 28.9, "PBEsol": 28.6, "PBEsol on the mesh": 30.6}, "axial_b_MHz": {"HSE06": 1.49, "DD-PBE0": 1.59, "r²SCAN": 1.69, "PBEsol": 1.89, "PBEsol on the mesh": 1.87}, "principal_values_in_HSE06_MHz": [28.2, 23.9, 23.5], "axis_of_b_in_HSE06": "0.14 0.93 -0.33", "quadrupole_coupling_eQVzz/h_MHz": {"HSE06": 17.0, "DD-PBE0": 16.8, "r²SCAN": 16.0, "PBEsol": 16.0, "PBEsol on the mesh": 15.9}, "η_in_HSE06": 0.79}, {"nucleus": "⁶⁹Ga", "count": 2, "place_Å": "2.41 -2.33 -1.29", "from_the_nearest_atom_with_the_most_spin_Å": 3.22, "neighbours": "4 N at 1.94 to 1.95 Å", "spin_on_each_atom": {"HSE06": 0.012, "DD-PBE0": 0.013, "r²SCAN": 0.014, "PBEsol": 0.017, "PBEsol on the mesh": 0.017}, "spin_in_its_sphere_in_HSE06": {"s": 0.003, "p": 0.006, "d": 0.003}, "isotropic_a_MHz": {"HSE06": 18.6, "DD-PBE0": 19.5, "r²SCAN": 22.2, "PBEsol": 25.5, "PBEsol on the mesh": 27.5}, "axial_b_MHz": {"HSE06": 1.58, "DD-PBE0": 1.65, "r²SCAN": 1.71, "PBEsol": 1.89, "PBEsol on the mesh": 1.87}, "principal_values_in_HSE06_MHz": [21.8, 17.6, 16.5], "axis_of_b_in_HSE06": "0.03 0.93 -0.37", "quadrupole_coupling_eQVzz/h_MHz": {"HSE06": 4.46, "DD-PBE0": 4.53, "r²SCAN": 4.45, "PBEsol": 4.57, "PBEsol on the mesh": 4.55}, "η_in_HSE06": 0.68}, {"nucleus": "⁶⁹Ga", "count": 1, "place_Å": "-0.76 -0.44 -3.91", "from_the_nearest_atom_with_the_most_spin_Å": 3.18, "neighbours": "4 N at 1.93 to 2.00 Å", "spin_on_each_atom": {"HSE06": 0.005, "DD-PBE0": 0.005, "r²SCAN": 0.006, "PBEsol": 0.006, "PBEsol on the mesh": 0.006}, "spin_in_its_sphere_in_HSE06": {"s": 0.003, "p": 0.003, "d": -0.001}, "isotropic_a_MHz": {"HSE06": 18.6, "DD-PBE0": 17.9, "r²SCAN": 20.3, "PBEsol": 18.6, "PBEsol on the mesh": 17.2}, "axial_b_MHz": {"HSE06": 0.89, "DD-PBE0": 0.91, "r²SCAN": 0.96, "PBEsol": 1.0, "PBEsol on the mesh": 1.03}, "principal_values_in_HSE06_MHz": [20.4, 17.9, 17.6], "axis_of_b_in_HSE06": "0.39 0.23 0.89", "quadrupole_coupling_eQVzz/h_MHz": {"HSE06": 17.6, "DD-PBE0": 17.3, "r²SCAN": 16.7, "PBEsol": 16.5, "PBEsol on the mesh": 16.6}, "η_in_HSE06": 0.08}, {"nucleus": "⁶⁹Ga", "count": 2, "place_Å": "4.00 0.47 -1.29", "from_the_nearest_atom_with_the_most_spin_Å": 3.18, "neighbours": "4 N at 1.94 to 1.98 Å", "spin_on_each_atom": {"HSE06": 0.005, "DD-PBE0": 0.006, "r²SCAN": 0.006, "PBEsol": 0.008, "PBEsol on the mesh": 0.008}, "spin_in_its_sphere_in_HSE06": {"s": 0.002, "p": 0.003}, "isotropic_a_MHz": {"HSE06": 12.3, "DD-PBE0": 12.2, "r²SCAN": 13.6, "PBEsol": 14.2, "PBEsol on the mesh": 14.7}, "axial_b_MHz": {"HSE06": 0.73, "DD-PBE0": 0.78, "r²SCAN": 0.78, "PBEsol": 0.97, "PBEsol on the mesh": 0.94}, "principal_values_in_HSE06_MHz": [13.7, 11.8, 11.3], "axis_of_b_in_HSE06": "0.97 0.18 0.14", "quadrupole_coupling_eQVzz/h_MHz": {"HSE06": 8.04, "DD-PBE0": 8.1, "r²SCAN": 7.95, "PBEsol": 8.12, "PBEsol on the mesh": 8.06}, "η_in_HSE06": 0.25}, {"nucleus": "¹⁴N", "count": 1, "place_Å": "0.90 0.53 0.51", "from_the_nearest_atom_with_the_most_spin_Å": 1.81, "neighbours": "1 Mn at 1.81 Å, 2 Ga at 1.97 Å and 1 Zn at 2.13 Å", "spin_on_each_atom": {"HSE06": -0.124, "DD-PBE0": -0.088, "r²SCAN": -0.061, "PBEsol": -0.007, "PBEsol on the mesh": -0.007}, "spin_in_its_sphere_in_HSE06": {"s": -0.007, "p": -0.106}, "isotropic_a_MHz": {"HSE06": -4.43, "DD-PBE0": -3.6, "r²SCAN": -2.82, "PBEsol": -2.3, "PBEsol on the mesh": -2.29}, "core's_part_of_a_in_HSE06_MHz": 2.5, "axial_b_MHz": {"HSE06": -2.29, "DD-PBE0": -1.95, "r²SCAN": -1.68, "PBEsol": -1.25, "PBEsol on the mesh": -1.28}, "principal_values_in_HSE06_MHz": [-9.01, -3.66, -0.63], "axis_of_b_in_HSE06": "0.04 0.02 1.00", "quadrupole_coupling_eQVzz/h_MHz": {"HSE06": 1.46, "DD-PBE0": 1.3, "r²SCAN": 1.15, "PBEsol": 0.81, "PBEsol on the mesh": 0.82}, "η_in_HSE06": 0.1}], "agreement_between_methods": {"about": "Each is against HSE06. The overlap is 1 − Σ|s − s′|/Σ(|s| + |s′|) over all atoms, and is 1 where their spins are the same. The counts and the mean are over the shells above that have a principal value of 5 MHz or more in HSE06, and the mean is of the changes' sizes, in the principal value whose axis lies nearest to that of HSE06's largest.", "DD-PBE0": {"overlap_of_the_atoms'_spins": 0.97, "shells_with_the_same_sign_of_a": "7 of 7", "same_strongest_shell": true, "mean_change_in_the_largest_principal_value_percent": 4}, "r²SCAN": {"overlap_of_the_atoms'_spins": 0.94, "shells_with_the_same_sign_of_a": "7 of 7", "same_strongest_shell": true, "mean_change_in_the_largest_principal_value_percent": 17}, "PBEsol": {"overlap_of_the_atoms'_spins": 0.88, "shells_with_the_same_sign_of_a": "7 of 7", "same_strongest_shell": true, "mean_change_in_the_largest_principal_value_percent": 20}}, "host_crystal": {"space_group": "P6_3mc", "primitive_cell_Å": ["3.1839 0.0000 0.0000", "-1.5920 2.7574 0.0000", "0.0000 0.0000 5.1846"], "supercell_matrix": [[3, -1, 1], [-2, -3, 2], [1, -2, -2]], "nearest_image_Å": 12.6}, "run_times": ["a rough start in PBEsol or PBEsol+U, an HSE06 relaxation, and the couplings in HSE06 and then in the three other methods, and in PBEsol on a mesh, in VASP (156 atoms): 17,304 s on 32 vCPUs (Intel Xeon)."]}